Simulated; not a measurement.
{"formula": "V2O5", "space_group": "C2/m", "property": "dielectric response", "method": {"name": "r²SCAN perturbation theory for the field, and r²SCAN+rVV10 finite displacements for the vibrations, at 0 K", "program": "dft"}, "notes": ["The indices and the reflectance, at normal incidence, hold well below the gap and above the vibrations, and the polarisability is by Clausius and Mossotti's relation. A single permittivity is a mean over directions, and the single index and the reflectance follow from the mean electronic permittivity. The principal indices are listed lowest first, and the birefringence is their spread.", "Tensors have x along a and y in the plane of a and b, and a Born tensor is that of the atom at its site's listed position, with a row for each direction of the field. An element's sites are numbered in the structure's order.", "The listed frequencies are harmonic, at Γ and transverse, with each degenerate set given once. Stability away from Γ wasn't calculated.", "The remaining notes are on the crystal's structure and ground state.", "The gap in r²SCAN+rVV10 is typically 20 to 30% too narrow, by our tests."], "caution": "The crystal's structure or ground state is in some doubt; see the notes after the results.", "structure": {"cell": {"a": 11.509, "b": 3.539, "c": 4.241, "beta": 90.38}, "sites": [["V", "4i", 0.1483, 0, 0.1091], ["O", "2a", 0, 0, 0], ["O", "4i", 0.1467, 0, 0.4811], ["O", "4i", 0.3186, 0, 0.9988]], "relaxed_in": "r²SCAN+rVV10", "starting_structure": "a calculated one from the Materials Project"}, "values": {"static_permittivity": 17.5, "electronic_permittivity": 5.29, "ionic_permittivity": 12.2, "refractive_index": 2.3, "principal_refractive_indices": [1.996, 2.391, 2.481], "birefringence": 0.485, "reflectance_below_the_gap": 0.155, "electronic_polarisability_Å3_per_formula_unit": 12.1, "static_permittivity_tensor": [[25.0, 0, 2.47], [0, 21.9, 0], [2.47, 0, 5.64]], "electronic_permittivity_tensor": [[6.11, 0, 0.3], [0, 5.72, 0], [0.3, 0, 4.03]], "born_charges_e": [{"site": "V", "mean": 5.65, "tensor": [[6.76, 0, 0.61], [0, 6.31, 0], [0.55, 0, 3.88]]}, {"site": "O1", "mean": -3.07, "tensor": [[-7.15, 0, -1.99], [0, -1.01, 0], [-1.25, 0, -1.04]]}, {"site": "O2", "mean": -1.27, "tensor": [[-0.61, 0, -0.27], [0, -0.63, 0], [-0.08, 0, -2.56]]}, {"site": "O3", "mean": -2.85, "tensor": [[-2.58, 0, 0.66], [0, -5.18, 0], [0.16, 0, -0.8]]}], "infrared_active_frequencies_cm-1": [199, 219, 289, 344, 356, 434, 503, 817, 1014], "permittivity_that_each_adds": [0.37, 0.66, 1.62, 3.51, 0.58, 1.39, 3.12, 0.75, 0.22], "other_optical_frequencies_cm-1": [156, 183, 268, 296, 338, 480, 535, 707, 1035], "highest_polar_longitudinal_frequency_cm-1": 1103}, "measured": ["Measured on V2O5 (Pmmn): electronic permittivity 4.", "Measured on V2O5 (layered V2O5 (PDF 41-1426), Pmmn): highest zone-centre phonon 996 cm⁻¹ (powder, operando Raman spectroscopy).", "Measured on V2O5 (Pmmn): refractive index 2.42.", "Measured on V2O5 (Pmmn): static permittivity 13.84."], "ground_state": {"method": "r²SCAN+rVV10", "program": "dft", "energy_above_hull_meV_per_atom": 15, "magnetic_order": "none"}, "notes_on_the_results": {"notes": ["Of the 12.2 that the ions add to the mean permittivity, 3.51 comes from the vibration at 344 cm⁻¹ (kinetic energy 80% O and 20% V), 3.12 from that at 503 cm⁻¹ (86% O and 14% V) and 1.62 from that at 289 cm⁻¹ (71% O and 29% V). The lowest vibration that adds 0.1 or more is at 199 cm⁻¹ (96% O), and adds 0.37. The polar vibrations' mean frequency, weighted by what each adds and taken over inverse squares, is 354 cm⁻¹.", "The lowest optical vibration's kinetic energy is 69% V and 31% O, and the highest one's 76% O and 24% V.", "The structure's symmetry forbids piezoelectricity.", "The remaining notes are on the crystal's structure and ground state.", "The crystal's relaxation began in space group P-1 with 14 atoms in the primitive cell, and ended within 0.03 Å of the higher symmetry of space group C2/m.", "The crystal lies 15 meV per atom above another structure of this formula, one from our own calculations in space group P4/n."], "on_the_method": {"known_error": "In our tests against measurements, in r²SCAN, electronic permittivities over 5, in transition metals' compounds, were typically 16% too high (12 crystals), and static ones under 20 in those compounds were 13% off (10, mostly measured at room temperature)."}}, "run_times": {"this_property": ["r²SCAN+rVV10 finite-difference Γ-point phonons with their ground state (7 atoms, 200 k-points): 24 s on 16 vCPUs (AMD EPYC).", "r²SCAN DFPT permittivity and Born charges with their ground state (7 atoms, 200 k-points, further k-points of its own for the field's response): 8 s on 16 vCPUs (AMD EPYC).", "Together these used 8.5 vCPU-minutes."]}}